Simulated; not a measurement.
{"formula": "PtAl", "space_group": "P2_13", "property": "relaxed structure and ground state", "method": {"name": "HSEsol", "program": "dft", "in_general": "The crystal is relaxed with density functional theory in a plane-wave PAW code, using HSEsol, a hybrid of PBEsol with a quarter of exact exchange at short range, with spin. DFT starts from a learned potential's guess (PET-MAD or PET-OMat) where that lies near the starting structure, and from the starting structure too where the guess goes far. A few collinear magnetic orders are tried wherever a moment survives, and the relaxation keeps the starting symmetry unless such an order lowers it. All this is at 0 K, for perfectly ordered crystals, without zero-point energy, spin–orbit coupling, a Hubbard U or long-range dispersion forces. Here r²SCAN relaxes each crystal first and searches its magnetic orders. HSEsol then relaxes it again on a coarser k-mesh, and its energy is corrected to the usual mesh by the change that r²SCAN shows between the two. In HSE06, where we tested it, that leaves an error of about 2 meV per atom in an insulator, and up to 20 in a metal. Where both functionals give a crystal no moments and a gap of over 0.15 eV, and r²SCAN shows that the coarser mesh displaces its structure, that is corrected in the same way.", "caveats": ["HSEsol keeps HSE06's screening length, which HSE06's authors chose partly by its agreement with 13 solids' measured band gaps."]}, "notes": ["HSEsol began from r²SCAN's result, and ran on a coarser k-mesh. Its energy is corrected to the usual mesh by the change that r²SCAN shows between the two, which in a metal leaves it uncertain by 5 to 20 meV per atom."], "structure": {"cell": {"a": 4.844}, "sites": [["Pt", "4a", 0.0971, 0.0971, 0.0971], ["Al", "4a", 0.4059, 0.4059, 0.4059]], "relaxed_in": "HSEsol", "starting_structure": "a calculated one from the Materials Project", "before_relaxation": {"space_group": "P2_13", "cell": {"a": 4.879}, "sites": [["Pt", "4a", 0.0949, 0.0949, 0.0949], ["Al", "4a", 0.406, 0.406, 0.406]]}}, "values": {"volume_Å3_per_atom": 14.21, "density_g_per_cm3": 12.98, "formation_energy_eV_per_atom": -1.232, "band_gap_eV": 0.0, "magnetic_order": "none"}, "notes_on_the_results": {"notes": ["Relaxed PtAl: space group P2_13, 8 atoms in the primitive cell, 14.21 Å³ per atom, 12.98 g/cm³", "Neighbours: Pt has 7 Al (3 at 2.58, 1 at 2.59 and 3 at 2.61 Å) and 6 Pt at 2.99 Å. Al has 7 Pt (3 at 2.58, 1 at 2.59 and 3 at 2.61 Å) and 6 Al at 3.00 Å.", "Formation energy: −1.232 eV per atom, from fcc Pt (space group Fm-3m, ferromagnetic in the lowest state that our search found in HSEsol, unlike the real metal) and fcc Al (space group Fm-3m).", "Magnetism: no moments. No lower state with moments came from a search in r²SCAN, or from a start with high spins in HSEsol.", "r²SCAN had relaxed the crystal to 14.52 Å³ per atom.", "Band gap (HSEsol): none, so it is a metal."]}, "run_times": {"this_calculation": ["r²SCAN single point, 7 runs (8 atoms): from 5 s (250 k-points, light settings) to 11 s (864 k-points) on 4 vCPUs, summing to 50 s.", "r²SCAN relaxation (8 atoms, 432 k-points, 4 steps): 11 s on 4 vCPUs (AMD EPYC).", "HSEsol single point, 3 runs (8 atoms, 5×5×5 k-mesh): from 22 s to 84 s (both of those: spin-polarised) on 16 vCPUs, summing to 2.5 min.", "HSEsol relaxation (8 atoms, 5×5×5 k-mesh, 5 steps): 42 s on 16 vCPUs (AMD EPYC).", "Together these used 54 vCPU-minutes."]}}